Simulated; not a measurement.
{"formula": "Cs2AgAcI6", "space_group": "P-3m1", "property": "Bader charges", "method": {"name": "r²SCAN+rVV10, with Bader's analysis of the density", "program": "our DFT code", "known_error": "In our tests on over 100 crystals, our DFT code's and VASP's mean charges of an element differed by 0.01 e in the median, and by about 0.3 e at most, in perchlorates, where our DFT code's match a calculation with all the electrons."}, "notes": ["A Bader charge is not an oxidation state: in a salt it's usually smaller, and in an alloy it also counts how the atoms share the space.", "Our own script averages the atoms' charges, and gives any maximum of the density on a bond between two like atoms of a non-metal or metalloid to those atoms.", "The values leave out spin–orbit coupling.", "The remaining notes are on the crystal's structure and ground state.", "r²SCAN+rVV10 puts Cu's and Ag's filled d levels too high, so such a compound's gap is typically 1 to 2 eV too narrow, and can close."], "values": {"mean_charges_e": {"Cs": 0.86, "Ag": 0.34, "Ac": 1.99, "I": -0.68}, "mean_basin_volumes_Å3": {"Cs": 44.4, "Ag": 20.8, "Ac": 25.6, "I": 52.7}}, "structure": {"cell": {"a": 8.505, "c": 7.231}, "sites": [["Cs", "2d", "1/3", "2/3", 0.2437], ["Ag", "1a", 0, 0, 0], ["Ac", "1b", 0, 0, 0.5], ["I", "6i", 0.1751, 0.8249, 0.7669]], "relaxed_in": "r²SCAN+rVV10", "starting_structure": "a calculated one from the Alexandria database"}, "ground_state": {"method": "r²SCAN+rVV10", "program": "our DFT code", "energy_above_hull_meV_per_atom": 53, "magnetic_order": "none"}, "run_times": {"this_property": ["Our DFT code, r²SCAN+rVV10 single point with Bader charges (10 atoms, 5×5×5 k-mesh): 56 s on 4 vCPUs (Intel Xeon)."]}}